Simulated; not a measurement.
{"formula": "Na4Ga3Si3O12Cl", "space_group": "P-43n", "property": "Pockels effect", "method": {"name": "r²SCAN perturbation theory for χ⁽²⁾, the Raman tensors, the Born charges and the vibrations at Γ, in a clamped cell at 0 K and at low optical frequency", "program": "The DFT code, with our own scripts for combining those by Veithen, Gonze and Ghosez's formula", "known_error": "In our tests on ten bulk crystals with gaps over 1.5 eV in r²SCAN, a main entry was typically 16% from the measured one and 0.6 to 1.3 times it, but three or four times off against films of AlN and GaN, and other entries were rougher."}, "notes": ["r is in Voigt's notation, with x, y and z along a, b and c. Symmetry gives the entries that aren't listed, and all change sign in the inverted crystal.", "Each largest value is over all polarisations of the light and directions of the field. The field's sense, which isn't given, is the one that makes r positive, and its parts' signs follow that.", "A field E changes the refractive index n by −n³rE/2.", "A direction in square brackets is a lattice vector's.", "The remaining notes are on the crystal's structure and ground state.", "The gap in r²SCAN is typically 20 to 30% too narrow, by our tests."], "structure": {"cell": {"a": 8.942}, "sites": [["Na", "8e", 0.1731, 0.1731, 0.1731], ["Ga", "6c", 0.25, 0.5, 0], ["Si", "6d", 0.25, 0, 0.5], ["O", "24i", 0.0738, 0.3663, 0.6507], ["Cl", "2a", 0, 0, 0]], "relaxed_in": "r²SCAN", "starting_structure": "a calculated one from the Materials Project"}, "values": {"largest_r_pm_per_V": 0.86, "largest_n3r_pm_per_V": 3.08, "largest_n3r_over_the_permittivity_along_the_field_pm_per_V": 0.6, "of_the_largest_r": {"light_polarised": "along [111]", "field": "along [111]", "electrons_part_pm_per_V": 0.64, "ions_part_pm_per_V": 0.22, "clamped_permittivity_along_the_field": 5.15, "vibrations_that_give_most": [{"frequency_cm-1": 244, "part_pm_per_V": 0.22, "kinetic_energy": "52% on O, 29% on Ga and 16% on Na"}]}, "r_pm_per_V": {"r41": -0.75}, "electrons_parts_pm_per_V": {"r41": -0.56}, "ions_parts_pm_per_V": {"r41": -0.19}, "refractive_index": 1.53}, "ground_state": {"method": "r²SCAN", "program": "dft", "energy_above_hull_meV_per_atom": 0, "magnetic_order": "none"}, "notes_on_the_results": {"notes": ["The electrons' response keeps r²SCAN's own gap, which is about 4.9 eV on its k-mesh, though a mesh can miss the band edges. The cell is clamped, as above its acoustic resonances, so the part that a piezoelectric strain adds is left out.", "The product n³r is largest for about the same light and field as r.", "The ratio of n³r to the clamped permittivity along the field is largest for about the same light and field as r."]}, "run_times": {"this_property": ["r²SCAN DFPT Raman tensors and χ⁽²⁾ with their ground state (46 atoms, 2×2×2 k-mesh, 3×3×3 k-mesh for the density and further k-points of its own for the field's response): 76 s on 16 vCPUs (AMD EPYC).", "r²SCAN DFPT Γ-point phonons, permittivity and Born charges with their ground state (46 atoms, 3×3×3 k-mesh, further k-points of its own for the field's response): 1.8 min on 16 vCPUs (AMD EPYC).", "Together these used 49 vCPU-minutes."]}}